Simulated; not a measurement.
{"formula": "K2RuONBr5", "space_group": "Pnma", "property": "Mössbauer parameters", "of": {"nucleus": "99Ru"}, "method": {"name": "r²SCAN+rVV10", "program": "dft", "known_error": "In our tests its isomer shifts missed 11 measured ones by 0.06 mm/s on average, of a range of 1.9."}, "notes": ["The parameters are for atoms at rest. Velocities are for the γ ray of 89.4 keV. The coupling is eQVzz, for the excited level's tabulated quadrupole moment Q of +231 mb (Stone, IAEA, INDC(NDS)-0833, 2021).", "The isomer shift is against Ru metal, from the density at the nucleus by a straight line that is fitted to the measured shifts of 11 sites. Four of those are complex ions, which we calculated in salts of our own choice. We haven't compared this nucleus's calculated couplings with measured ones.", "The remaining notes are on the crystal's structure and ground state.", "The gap of a halide in r²SCAN+rVV10 is typically 25 to 35% too narrow, by our tests."], "values": {"sites": {"Ru": {"isomer_shift_mm_per_s": -0.39, "quadrupole_coupling_mm_per_s": 0.27, "Vzz_1e21_V_per_m2": 3.55, "asymmetry": 0.08, "Vzz_axis": "towards a neighbouring N"}}}, "structure": {"cell": {"a": 13.633, "b": 10.778, "c": 7.199}, "sites": [["K", "8d", 0.1424, 0.0014, 0.1532], ["Ru", "4c", 0.1081, 0.25, 0.6779], ["O", "4c", 0.4587, 0.25, 0.1006], ["N", "4c", 0.0137, 0.25, 0.5193], ["Br", "4c", 0.0018, 0.25, 0.9664], ["Br", "4c", 0.2255, 0.25, 0.4036], ["Br", "4c", 0.2573, 0.25, 0.8861], ["Br", "8d", 0.1114, 0.0152, 0.6862]], "relaxed_in": "r²SCAN+rVV10", "starting_structure": "a calculated one from the Materials Project"}, "ground_state": {"method": "r²SCAN+rVV10", "program": "dft", "energy_above_hull_meV_per_atom": 7, "magnetic_order": "none"}, "notes_on_the_results": {"notes": ["By Löwdin's projections, Ru's d orbitals hold 6.83 electrons, and dxy + dx²−y² − (dxz + dyz)/2 − dz² is +0.59, with z along the axis of Vzz. These counts move charge from anions to cations, so they compare only between sites with like neighbours, and to about 0.03 electron. A positive imbalance makes Vzz more positive, but uneven p orbitals, which aren't counted, often outweigh it."]}, "run_times": {"this_property": ["r²SCAN+rVV10 single point with electric field gradients (40 atoms, 54 k-points): 36 s on 16 vCPUs (AMD EPYC).", "r²SCAN+rVV10 single point (40 atoms, 54 k-points): 49 s on 16 vCPUs (AMD EPYC).", "Together these used 23 vCPU-minutes."]}}